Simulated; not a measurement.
{"formula": "Ag2Te", "space_group": "P2_1/c", "property": "relaxed structure and ground state", "method": {"name": "PBEsol", "program": "dft", "in_general": "The crystal is relaxed with density functional theory in a plane-wave PAW code, using PBEsol, a GGA functional, with spin. DFT starts from a learned potential's guess (PET-MAD or PET-OMat) where that lies near the starting structure, and from the starting structure too where the guess goes far. A few collinear magnetic orders are tried wherever a moment survives, and the relaxation keeps the starting symmetry unless such an order lowers it. All this is at 0 K, for perfectly ordered crystals, without zero-point energy, spin–orbit coupling, a Hubbard U or long-range dispersion forces."}, "structure": {"cell": {"a": 7.843, "b": 4.401, "c": 8.998, "beta": 122.53}, "sites": [["Ag", "4e", 0.0345, 0.122, 0.1585], ["Ag", "4e", 0.3311, 0.6391, 0.345], ["Te", "4e", 0.2762, 0.1414, 0.534]], "relaxed_in": "PBEsol", "starting_structure": "a measured one from the Crystallography Open Database", "before_relaxation": {"space_group": "P2_1/c", "cell": {"a": 8.058, "b": 4.468, "c": 8.977, "beta": 123.03}, "sites": [["Ag", "4e", 0.0188, 0.1507, 0.1478], ["Ag", "4e", 0.3327, 0.6617, 0.337], ["Te", "4e", 0.2718, 0.1584, 0.5293]]}}, "values": {"volume_Å3_per_atom": 21.82, "density_g_per_cm3": 8.71, "formation_energy_eV_per_atom": -0.035, "band_gap_eV": 0.0, "magnetic_order": "none"}, "measured": ["Measured at 295 K: a = 8.058 Å, b = 4.468 Å, c = 8.977 Å and β = 123.03° (Acta Crystallographica C, 1993; COD 2001429). The relaxed volume is 3.4% smaller. In the measured cell, the relaxed fractional coordinates put every atom within 0.17 Å of its measured place."], "notes_on_the_results": {"notes": ["Relaxed Ag₂Te: space group P2_1/c, 12 atoms in the primitive cell, 21.82 Å³ per atom, 8.71 g/cm³", "Neighbours: Ag1 has 6 Ag at 2.82 to 3.03 Å and 4 Te at 2.85 to 3.10 Å. Ag2 has 4 Te at 2.83 to 2.96 Å and 4 Ag at 2.85 to 3.03 Å. Te has 8 Ag at 2.83 to 3.10 Å.", "Formation energy: −0.035 eV per atom, from fcc Ag (space group Fm-3m) and trigonal Te (space group P3_121).", "Magnetism: no moments. No lower state came from starting with parallel spins.", "Band gap (PBEsol): none, as the valence and conduction bands overlap, by at least 0.16 eV. The density of states at the Fermi level, averaged over about 0.1 eV, is 0.05 per eV per atom."]}, "run_times": {"this_calculation": ["PBEsol single point, 4 runs (12 atoms): from 7 s (120 k-points, light settings) to 34 s (120 k-points, spin-polarised, light settings) on 4 vCPUs, summing to 84 s.", "PBEsol single point (12 atoms, 336 k-points): 8 s on 16 vCPUs (AMD EPYC).", "PBEsol relaxation (12 atoms, 140 k-points, 7 steps): 70 s on 16 vCPUs (Intel Xeon).", "PBEsol single point with band energies (12 atoms, 180 k-points, bands at 226 k-points): 16 s on 16 vCPUs (AMD EPYC).", "PBEsol single point with band energies, 2 runs (12 atoms, 180 k-points): 20 s (bands at 20 k-points) and 20 s (bands at 23 k-points) on 4 vCPUs (AMD EPYC).", "Together these used 33 vCPU-minutes."]}}